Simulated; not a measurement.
{"formula": "Co2InBr8", "space_group": "C2/m", "property": "effective masses", "method": {"name": "r²SCAN+U+rVV10 without spin–orbit coupling or phonons, as the bare bands' conductivity masses, averaged over each edge's carriers at 300 K", "program": "The DFT code and BoltzTraP2 26.3.1", "known_error": "We have no test on magnets, whose masses depend strongly on the functional and the U."}, "notes": ["A carrier's mass is the harmonic mean over directions.", "The distance to the next band is the least at one k-point, among the states within 0.1 eV of the edge.", "The masses are averaged over magnetic domains.", "Spin–orbit coupling on its heavy atoms can change the masses markedly.", "The moments are held in their order, which a real crystal may have lost at 300 K. Another order, even of nearly the same energy, can halve or double a heavy mass.", "Values are capped at 50 mₑ. A heavier mass is only rough, and the interpolation's noise can make it far too light.", "These masses can depend strongly on the U, and with the same U two codes differed by a quarter in one of our tests. Real carriers in such a crystal may hop as small polarons, which are left out.", "The remaining notes are on the crystal's structure and ground state.", "In our tests on five chlorides and bromides, the gap in r²SCAN with a U was up to 1.5 eV too narrow.", "r²SCAN+U+rVV10 can choose the wrong magnetic order, or give one to a crystal that really has none."], "caution": "Some of these results are doubtful; see the notes after them.", "values": {"electron_mass_mₑ": 1.9, "electron_masses_by_direction_mₑ": {"along b": 0.66, "at 7° from the normal to the ab plane": 25, "at 7° from a": "over 50"}, "electron_density_of_states_mass_mₑ": 5.8, "effective_density_of_conduction_states_at_300_K_per_cm3": 3.5e+20, "distance_to_the_next_conduction_band_of_its_spin_eV": 2.24, "hole_mass_mₑ": 1.7, "hole_masses_by_direction_mₑ": {"along b": 0.61, "at 16° from the normal to the bc plane": 7.4, "at 16° from c": 22}, "hole_density_of_states_mass_mₑ": 3.5, "effective_density_of_valence_states_at_300_K_per_cm3": 1.6e+20, "distance_to_the_next_valence_band_of_its_spin_eV": 0.08}, "structure": {"cell": {"a": 13.932, "b": 7.251, "c": 6.431, "beta": 92.6}, "sites": [["Co", "4i", 0.169, 0, 0.609], ["In", "2a", 0, 0, 0], ["Br", "4i", 0.1723, 0, 0.2376], ["Br", "4i", 0.3298, 0, 0.7265], ["Br", "8j", 0.0773, 0.2502, 0.756]], "relaxed_in": "r²SCAN+U+rVV10 (U = 2.3 eV on Co)", "starting_structure": "a calculated one from the Alexandria database"}, "ground_state": {"method": "r²SCAN+U+rVV10", "program": "dft", "energy_above_hull_meV_per_atom": 117, "magnetic_order": "antiferromagnetic"}, "notes_on_the_results": {"notes": ["Electrons: 0.66 mₑ along b, 24.7 at 7° from the normal to the ab plane and 60 at 7° from a, with a harmonic mean of 1.92. Their density-of-states mass, with all bands and valleys, is 5.85 mₑ. At the edge's own wavevector, the next band of its spin lies 2.41 eV higher. Among the states within 0.1 eV of the edge, that vertical distance falls to about 2.24 eV.", "The gap of these bands, 0.16 eV, is well under HSE06's, 0.49, but HSE06 can overstate the gaps of such compounds, so either may be the nearer.", "The real crystal may be a metal, without these band edges.", "The magnetic cell is twice as large as the crystal's primitive cell. That folds the bands, so the next band can be the same one, brought from another wavevector.", "The remaining notes are on the crystal's structure and ground state.", "The crystal's relaxation moved far from the starting structure.", "In its magnetic order, a distortion strains the crystal by up to 0.7% and shifts atoms by up to 0.06 Å, which is averaged out in the structure that is given."]}, "run_times": {"this_property": ["r²SCAN+U+rVV10 single point with band energies, 6 runs (22 atoms, 192 k-points, spin-polarised): from 85 s (bands at 1 k-point) to 5.3 min (bands at 320 k-points) on 16 vCPUs (Intel Xeon), summing to 23 min.", "BoltzTraP2, band interpolation and Boltzmann transport (22 atoms, 18 bands, 571 irreducible k-points): 8 s on 4 vCPUs (AMD EPYC).", "Together these used 6.1 vCPU-hours."]}}